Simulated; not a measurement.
{"film": "amorphous In–Ga–Zn oxide (In:Ga:Zn = 1:1:2)", "defect": "two H in an oxygen vacancy", "method": "Plane-wave PAW DFT in VASP 6.6.1, with the potentials In_d, Ga_d_GW, Zn, O and H, at 450 eV, in a periodic amorphous cell of about 72 metal atoms, made self-consistent at the one k-point (¼, ¼, ¼). Each run begins with a rough one in PBEsol, which in a charged cell gives a BRMIX warning, as it starts from neutral atoms. Every run is a single point at a structure that r²SCAN relaxed in our DFT code, in a cell that a learned potential had quenched. A defect's structure is a minimum from a search about one site. It needn't be the lowest there, nor its charge the stable one. The cell has one defect for about 100 O, and a uniform background cancels any charge. Its O are matched to the perfect film's by the least movement, which also names any vacant site, and a distance from the defect is from the nearest of that site and its H. r²SCAN and LAK are meta-GGAs, and HSE06 is a screened hybrid. A shift is a core electron's binding energy, as XPS sees it, less its element's mean in the perfect cell. An initial-state shift has no hole, and is that of the depth of r²SCAN's 1s level, for the metals too. A shift with the hole comes from the cost in total energy of taking an electron from one atom's O 1s, In 3d, Ga 2p or Zn 2p shell and out of the cell, while the valence electrons relax, without spin, and the atoms and the other core electrons are held. That cost less the 1s level's depth is set against its mean over eight O, or two atoms of that metal, drawn at random from the perfect cell, and the difference is added to the initial-state shift. A defect's cell is aligned with the perfect one on the levels of the half of the atoms that lie furthest from the defect. The atoms described are any hydroxyl's O, the nearest metal to any H on metal and, where electrons are trapped, the nearby metal or pair of metals whose spheres gain most s electrons in r²SCAN. Beside an H, those must also match the metals that hold the electrons in our DFT code. If that leaves no O or no metal, the most changed one is added, which is that within 4 Å whose 1s level the defect moves most, up or down. In, Ga and Zn count as bonded to O within 2.65, 2.35 and 2.5 Å, and to H within 2.45, 2.2 and 2.25, and H to O within 1.3.", "film's_making": "The film is modelled by 8 cubic, periodic and stoichiometric cells of 162 atoms, with no surface and no hydrogen of their own. A learned potential cooled each from a melt, at 30 K/ps from 1,900 to 700 K, at no pressure. Most compositions were cooled more slowly, but those like this one then tend to crystallise. r²SCAN relaxed the cells to zero pressure, though a cube keeps a shear stress of about 1 GPa, and aged them: it put a vacancy (neutral, and +2) or a proton at each O, or a hydride beside each metal atom, relaxed, undid that and relaxed again, and kept any form that was over 0.04 eV lower with no O–O or metal–metal bond. A wider search can still find lower ones. A sputtered or ALD film isn't made so, and its structure may differ.", "known_errors": "An initial-state shift can have the wrong sign beside a defect: in our first 450 or so defects, r²SCAN's hole added 0.4 to 1.0 eV at a hydroxyl, and took 0.3 to 1.0 eV from a metal with trapped electrons, 0.2 ± 0.1 from a hydride's metal and 0.1 ± 0.2 from an O beside a vacancy. Beside a charged defect that was alone, with no free carriers, the shifts would be roughly 0.2 eV higher for each positive charge and lower for each negative one, which can be 100% of them, and that isn't added. The few drawn atoms leave the zero of the shifts with a hole unsure by about 0.04 eV, or 8% of a shift of 0.5 eV. In five defects' cells, a cutoff of 600 eV or four k-points moved r²SCAN's shifts by at most 0.01 eV, or 2% of their mean size. Between gases, such shifts were within about 5% of those of PySCF with all electrons, though each metal had only two or three gases. No larger cell was tried, and no second code has repeated a film.", "lab_check": "Against hydroxyls' measured O 1s shifts in eight crystalline hydroxides and oxyhydroxides, r²SCAN's were 14% (0.16 eV) off on average, mostly too small, which passes our bar of 25%. LAK's and HSE06's were 12% off. In amorphous InGaZnO₄, ZnGa₂O₄ and ZnAl₂O₄, seven separations of O 1s from a metal's line, less the same in that metal's own oxide, were 92% (0.23 eV) off in r²SCAN, which misses that bar, though the sources themselves scatter by 0.1 to 0.3 eV. The shifts of metal–metal bonds in GaSe and InSe had the right sign and were 33% too small, but are too few for a test. No shift at a vacancy or a hydride was checked.", "series": "XPS shifts: pairs of H in oxygen vacancies in amorphous In–Ga–Zn oxide (In:Ga:Zn = 1:1:2)", "cell": {"name": "cell 4, site 136", "atoms_with_no_defect": "In18 Ga18 Zn36 O90", "side_Å": 12.73, "film's_density_g/cm³": 5.67}, "charge": "+2", "hydrogen_is": "one H on metal and a hydroxyl", "metals_about_the_vacant_site_in_the_perfect_film": "InGaZn2", "atoms_within_4_Å_of_the_defect_or_described_below,_by_their_numbers_in_this_cell,_xyz_in_Å": "the vacant site: -0.01 0.09 0.63; H 161: 0.00 0.00 0.00; H 162: 2.32 2.33 1.01; O 151: 2.45 3.06 0.35; Zn 46: 1.30 -0.75 -0.99; In 9: -0.60 1.65 -0.42; O 101: 2.31 1.00 2.25; O 118: 0.41 -1.37 2.46; Zn 59: -1.21 -1.77 1.60; Ga 24: 2.34 2.28 -1.41; Zn 41: 4.58 3.50 0.84; Zn 58: 0.96 4.45 0.59; Ga 35: 0.84 0.26 3.08; O 91: 4.88 1.42 0.70; O 113: 2.72 0.53 -1.03; O 114: 4.04 3.61 2.79; Zn 56: 3.01 2.20 3.72; In 2: 3.64 -0.24 0.90; O 160: -0.51 3.18 0.95; O 144: 2.33 -1.85 0.32; O 75: -2.53 1.36 -1.01; O 137: -2.86 -0.97 0.88; O 80: 0.67 -1.98 -2.27; O 105: 0.56 2.38 -1.92; Zn 70: 2.89 5.20 2.26; O 106: -0.44 1.48 3.55; O 100: -1.13 -3.21 0.16; O 123: 0.92 5.13 2.45; Zn 48: 1.52 -2.81 1.75; Ga 28: -3.51 0.66 0.42; In 1: -0.31 3.60 3.26; O 146: 3.53 5.79 0.49; O 95: 1.57 3.18 4.60; Zn 45: 0.22 -3.66 -1.31; O 139: 5.46 3.60 -0.93; O 86: 3.20 3.20 -2.71", "about_this_form": ["The film doesn't go back once this defect is undone, so its changes include a lasting rearrangement."], "atoms": [{"line": "O 1s of atom 151", "is": "a hydroxyl's O", "neighbours_(and_how_many_O_each_metal_has)": "Ga at 1.93 Å (4 O), Zn at 2.06 Å (4 O), Zn at 2.23 Å (5 O); H at 0.995 Å", "from_the_defect_Å": 0.99, "in_the_perfect_film": "Ga at 1.83 Å (4 O), Zn at 1.92 Å (4 O), Zn at 1.95 Å (4 O)", "moved_from_there_Å": 0.14, "initial-state_shift_in_r²SCAN_eV": 1.27, "of_which_the_change_from_the_perfect_film_eV": 1.69, "shift_with_the_hole_eV": {"r²SCAN": 1.79, "LAK": 1.92, "HSE06": 1.83}}, {"line": "Zn 2p of atom 46", "is": "the nearest metal to an H on metal", "neighbours": "O at 1.88, 1.91 and 2.00 Å; H at 1.80 Å; nearest metal In at 3.05 Å", "from_the_defect_Å": 1.8, "in_the_perfect_film": "O at 1.87, 1.91, 2.03 and 2.08 Å; nearest metal In at 3.05 Å", "moved_from_there_Å": 0.2, "initial-state_shift_in_r²SCAN_eV": 0.86, "of_which_the_change_from_the_perfect_film_eV": 0.69, "shift_with_the_hole_eV": {"r²SCAN": 0.5, "LAK": 0.45, "HSE06": 0.55}}], "other_atoms_within_4_Å": {"columns": "the atom (and its neighbours), its distance from the defect in Å, its initial-state shift in r²SCAN, and the change in that from the perfect film, in eV", "rows": ["In 9 (3 O and 1 H, was 4 O) 1.80 0.76 0.29", "O 101 (InGaZn, was InGaZn2) 1.81 0.16 0.03", "O 118 (GaZn2, was InGaZn2) 2.38 0.16 -0.64", "Zn 59 (4 O, was 5 O) 2.42 0.01 -0.20", "Ga 24 (4 O) 2.43 0.17 0.47", "Zn 41 (5 O, was 4 O) 2.55 0.15 0.25", "Zn 58 (4 O) 2.56 0.38 0.37", "Ga 35 (4 O) 2.59 0.17 -0.20", "O 91 (In2Zn2) 2.73 0.25 0.01", "O 113 (InGaZn) 2.75 0.00 0.26", "O 114 (GaZn3) 2.79 0.36 -0.06", "Zn 56 (4 O) 2.80 0.05 0.08", "In 2 (6 O) 2.89 -0.10 0.15", "O 160 (In2Zn2) 2.96 0.57 0.12", "O 144 (In2Zn2) 3.00 0.49 -0.01", "O 75 (InGa2) 3.05 0.69 -0.09", "O 137 (In2GaZn) 3.05 0.31 0.02", "O 80 (GaZn2) 3.08 0.41 0.49", "O 105 (InGaZn) 3.11 0.32 -0.04", "Zn 70 (4 O) 3.19 0.25 0.01", "O 106 (In2Ga) 3.26 0.07 -0.02", "O 100 (InZn3) 3.41 0.17 0.02", "O 123 (In2Zn2) 3.45 0.12 0.02", "Zn 48 (3 O) 3.46 0.50 -0.36", "Ga 28 (4 O) 3.56 0.49 -0.08", "In 1 (6 O) 3.69 0.10 -0.03", "O 146 (GaZn2) 3.70 0.25 0.20", "O 95 (In2Zn2) 3.76 -0.16 -0.07", "Zn 45 (4 O) 3.90 -0.20 0.13", "O 139 (InZn3) 3.90 0.17 0.02", "O 86 (GaZn3) 3.92 -0.01 0.15"]}, "initial-state_shifts_in_r²SCAN_of_the_cell's_88_O_other_than_a_hydroxyl's": {"mean_change_from_the_perfect_film_of_the_18_within_4_Å_eV": 0.02, "greatest_eV": {"here": 0.72, "at_the_same_sites_in_the_perfect_film": 0.8}, "number_over_+0.8_eV": {"here": 0, "at_the_same_sites_in_the_perfect_film": 0}}, "rough_addition_to_the_shifts_beside_the_defect_if_it_were_alone,_with_no_background_or_free_carriers,_as_a_point_charge_in_the_film's_calculated_static_permittivity_eV": 0.46, "mean_seconds_for_one_hole_on_16_vCPUs,_with_the_last_two_starting_from_r²SCAN's_orbitals": {"the start in PBEsol": 296, "r²SCAN": 552, "LAK": 560, "HSE06": 2756}, "run_times": ["r²SCAN ground state, with core levels and field gradients, in VASP, 2 runs (162 to 163 atoms): 636 to 660 s each on 16 vCPUs (AMD EPYC, Intel Xeon).", "single points with a core hole in r²SCAN, then LAK, then HSE06, in VASP, 2 runs (163 atoms): 3,766 to 4,566 s each on 16 vCPUs (AMD EPYC).", "LAK ground state, with core levels and field gradients, in VASP (163 atoms): 641 s on 16 vCPUs (Intel Xeon).", "HSE06 ground state, with core levels and field gradients, in VASP (163 atoms): 3,100 s on 16 vCPUs (AMD EPYC)."]}